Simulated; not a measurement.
{"formula": "Cs3Y2Br9", "space_group": "R-3c", "property": "relaxed structure and formation energy", "method": {"name": "r²SCAN+rVV10", "program": "dft", "known_error": "On compounds with a large volume per atom in our tests, it missed measured formation enthalpies by 0.06 eV per atom and volumes by 1.7% on average. Its competing phases and elements may have used one too. Put on one zero, their energies agreed within 0.13 meV per atom in nine of ten, but about one magnetic run in fifty ended in another state."}, "notes": ["A learned potential took the relaxation's first steps, and DFT finished it. No distortion of lower symmetry was looked for, except any that an order of spins or orbitals brings, so the crystal may be unstable against one.", "The hull is built from a list of measured and predicted phases of these elements, in the same method. Most of those were relaxed by a learned potential and then loosely by DFT, which in a few left the potential's cell as it was.", "In our tests the cohesive energies of 22 transition metals missed by 0.4 eV per atom on average, and a compound carries its elements' errors in proportion.", "A label such as Br1 counts that element's sites, in the structure's order.", "The formation energy is relative to bcc Cs, hcp Y (ferromagnetic in r²SCAN+rVV10, unlike the real metal; the moments lower that metal by about 40 meV per Y atom) and solid Br₂.", "Our list of phases has no other structure of this formula, so none was compared.", "The gap of a halide in r²SCAN+rVV10 is typically 25 to 35% too narrow, by our tests."], "values": {"formation_energy_eV_per_atom": -2.172, "energy_above_hull_meV_per_atom": 0, "cohesive_energy_eV_per_atom": 3.91, "band_gap_eV": 4.35, "gap_is_direct": true, "least_direct_gap_eV": 4.35, "density_g_per_cm3": 4.26, "volume_Å3_per_atom": 36.04, "magnetic_order": "none", "dimensions_of_bonding": 3, "is_polar": false, "nearest_neighbours_Å": {"Y–Br": 2.7, "Cs–Br": 3.82}, "neighbours": {"Cs": "12 Br at 3.82 to 3.96 Å [CsBr₁₂ anticuboctahedron]", "Y": "6 Br (3 at 2.70 and 3 at 2.89 Å) [YBr₆ octahedron, angles 80 to 101°]", "Br1": "2 Y at 2.89 Å (84° apart) and 4 Cs (2 at 3.94 and 2 at 3.96 Å)", "Br2": "1 Y at 2.70 Å and 4 Cs at 3.82 to 3.93 Å"}, "shortest_distances_of_other_pairs_Å": {"Y–Y": 3.86}, "lowest_mixture_of_other_formulas": [{"formula": "Cs3YBr6", "space_group": "P4_2/m", "share_of_atoms": 0.571, "formation_energy_eV_per_atom": -2.163, "structure_is_by_analogy": true}, {"formula": "CsY2Br7", "space_group": "Pnma", "share_of_atoms": 0.429, "formation_energy_eV_per_atom": -2.16, "structure_is_by_analogy": true}], "energy_above_that_mixture_meV_per_atom": -11}, "measured": ["Measured at an unlisted temperature: a = 13.638 Å and c = 19.380 Å (Meyer and Blachnik, Zeitschrift für anorganische und allgemeine Chemie 503, 126, 1983; COD 1535272). The relaxed volume is 3.0% smaller. In the measured cell, the relaxed fractional coordinates put every atom within 0.08 Å of its measured place.", "Measured: volume 37.16 Å³/atom (diffraction)."], "structure": {"cell": {"a": 13.521, "c": 19.125}, "sites": [["Cs", "18e", 0.3379, 0, 0.25], ["Y", "12c", 0, 0, 0.149], ["Br", "18e", 0.8408, 0, 0.25], ["Br", "36f", 0.0064, 0.1805, 0.4157]], "relaxed_in": "r²SCAN+rVV10", "before_relaxation": {"source": "a measured one from the Crystallography Open Database", "space_group": "R-3c", "cell": {"a": 13.638, "c": 19.38}, "sites": [["Cs", "18e", 0.3405, 0, 0.25], ["Y", "12c", 0, 0, 0.1496], ["Br", "18e", 0.8442, 0, 0.25], ["Br", "36f", 0.0077, 0.1806, 0.412]]}}, "notes_on_the_results": {"notes": ["Through its 6 Br, Y shares a face with 1 Y. That count leaves out Cs.", "The relaxed crystal is itself among the listed phases, one from the Materials Project, and the Materials Project or the COD lists a sample in its space group.", "No moments survive from a start with parallel spins.", "The band gap is direct, at Γ."]}, "run_times": {"relaxation_and_ground_state": ["r²SCAN+rVV10 single point (28 atoms, 3×3×3 k-mesh, spin-polarised): 16 s on 16 vCPUs (AMD EPYC).", "r²SCAN+rVV10 relaxation, 2 runs (28 atoms): 15 s (50 k-points, 2 steps) and 20 s (3×3×3 k-mesh, 7 steps) on 16 vCPUs (AMD EPYC).", "r²SCAN+rVV10 single point with band energies, 2 runs (28 atoms, 3×3×3 k-mesh): 9 s (bands at 3 k-points) and 19 s (bands at 24 k-points) on 16 vCPUs (AMD EPYC).", "Together these used 21 vCPU-minutes."]}}